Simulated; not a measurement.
{"formula": "C15H13Cl2NOS", "space_group": "P-1", "property": "spin–orbit splittings at the band edges", "method": {"name": "r²SCAN with spin–orbit coupling", "program": "dft", "known_error": "In our tests on 11 semiconductors with no atom heavier than tellurium, r²SCAN's split-off energies were typically 5% under the measured ones (in Carrier and Wei, arXiv:cond-mat/0403409), while its gaps are usually too narrow, and its spin splittings have had only one test against measurement (Sakano et al., arXiv:1205.3005)."}, "notes": ["The bands, and so the gap, were made self-consistent with spin–orbit coupling, with no atom moved.", "The crystal has an inversion, which with time reversal keeps every level twofold, so no band's spins are split.", "Coordinates of k are in the reciprocal axes of the conventional cell."], "caution": "The crystal's structure or ground state is in some doubt; see the notes after the results.", "values": {"r²SCAN_gap_without_the_coupling_eV": 1.78, "r²SCAN_gap_with_the_coupling_eV": 1.78, "valence_top_at": "near k = (−0.13, 0.21, 0.15)", "conduction_bottom_at": "zone-boundary point k = (0.5, 0, 0.5)", "valence_spin_splitting_meV": 0, "valence_spin_splitting_coefficient_α_eV_Å": 0, "conduction_spin_splitting_meV": 0, "conduction_spin_splitting_coefficient_α_eV_Å": 0}, "structure": {"cell": {"a": 7.19, "b": 7.838, "c": 13.039, "alpha": 90.97, "beta": 78.8, "gamma": 73.45}, "sites": [["C", "2i", 0.0194, 0.277, 0.4426], ["C", "2i", 0.0675, 0.1313, 0.6093], ["C", "2i", 0.099, 0.365, 0.3655], ["C", "2i", 0.142, 0.2204, 0.517], ["C", "2i", 0.1365, 0.9741, 0.7648], ["C", "2i", 0.159, 0.8287, 0.929], ["C", "2i", 0.2011, 0.0477, 0.6765], ["C", "2i", 0.2318, 0.3474, 0.9398], ["C", "2i", 0.2495, 0.8992, 0.8411], ["C", "2i", 0.2561, 0.7605, 0.0073], ["C", "2i", 0.3142, 0.27, 0.4909], ["C", "2i", 0.4547, 0.6325, 0.1715], ["C", "2i", 0.447, 0.8997, 0.8368], ["C", "2i", 0.4561, 0.7559, 1.0006], ["C", "2i", 0.4526, 0.1695, 0.0867], ["H", "2i", -0.0181, 0.9748, 0.7808], ["H", "2i", 0.0057, 0.8311, 0.9355], ["H", "2i", 0.1217, 0.7492, 0.5518], ["H", "2i", 0.1614, 0.3834, 1.0223], ["H", "2i", 0.1792, 0.7085, 0.0735], ["H", "2i", 0.173, 0.4606, 0.8963], ["H", "2i", 0.193, 0.2314, 0.9127], ["H", "2i", 0.3034, 0.1615, 0.092], ["H", "2i", 0.354, 0.0476, 0.6554], ["H", "2i", 0.3251, 0.7409, 0.2101], ["H", "2i", 0.4076, 0.5144, 0.1574], ["H", "2i", 0.4436, 0.3996, 0.775], ["H", "2i", 0.478, 0.0413, 0.227], ["O", "2i", 0.1087, 0.8664, 0.374], ["N", "2i", 0.4437, 0.316, 0.925], ["S", "2i", 0.3257, 0.3842, 0.3797], ["Cl", "2i", 0.0036, 0.5448, 0.7366], ["Cl", "2i", 0.489, 0.759, 0.4488]], "relaxed_in": "r²SCAN+rVV10", "starting_structure": "a measured one from the Crystallography Open Database"}, "ground_state": {"method": "r²SCAN+rVV10", "program": "dft", "energy_above_hull_meV_per_atom": 274, "magnetic_order": "none"}, "notes_on_the_results": {"notes": ["Without the coupling, neither edge is a threefold level that lies clear of the other bands, so no split-off energy is given.", "The remaining notes are on the crystal's structure and ground state.", "Its volume ends 8% smaller than in the measured structure from which it began. The calculation leaves out thermal and zero-point expansion.", "In our tests on crystals of molecules, so narrow a gap in r²SCAN+rVV10 was typically 25 to 40% narrower than HSE06's, which may itself be too narrow."]}, "run_times": {"this_property": ["r²SCAN single point, 2 runs (66 atoms): 10 s (18 k-points) and 17 s (72 k-points) on 16 vCPUs (AMD EPYC).", "r²SCAN single point with band energies, 3 runs (66 atoms, 18 k-points): from 20 s (bands at 66 k-points) to 27 s (bands at 83 k-points) on 16 vCPUs (AMD EPYC), summing to 68 s.", "r²SCAN+SOC single point with band energies (66 atoms, 18 k-points, with a search for the band edges over many further k-points): 35 s on 16 vCPUs (AMD EPYC).", "Together these used 35 vCPU-minutes."]}}